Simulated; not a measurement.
{"formula": "LaAlMoO6", "space_group": "P312", "property": "piezoelectric response", "method": {"name": "r²SCAN, from the Berry phases and stresses of strained cells, the Born charges and the vibrations at Γ, at 0 K", "program": "dft", "known_error": "In our tests of r²SCAN on three crystals like wurtzite, d₃₃ was 2 to 20% from the measured one, and a soft crystal's coefficients, or those whose electrons' and atoms' parts largely cancel, can be much further off."}, "notes": ["The coefficients are the independent ones of one domain, in Voigt's notation, with x along a and y in the plane of a and b. e is for a held strain, and d for a free crystal.", "The remaining notes are on the crystal's structure and ground state.", "The gap in r²SCAN is typically 20 to 30% too narrow, by our tests."], "caution": "Some of these results are doubtful; see the notes after them.", "values": {"largest_longitudinal_e_C_per_m2": 0.06, "largest_longitudinal_d_pC_per_N": 5.3, "largest_shear_d_pC_per_N": 28.1, "size_of_hydrostatic_d_pC_per_N": 0.0, "largest_longitudinal_g_mV_m_per_N": 19.2, "largest_thickness_coupling_k2_percent": 0.0, "largest_shear_thickness_coupling_k2_percent": 1.8, "largest_clamped_film_e31f_C_per_m2": 1.16, "largest_harvesting_figure_GPa": 5.1, "e_C_per_m2": {"e14": -1.06, "e22": 0.06}, "d_pC_per_N": {"d14": -27.1, "d22": -5.3}, "elastic_constants_GPa": {"C11": 276, "C12": 133, "C13": 96.4, "C33": 188, "C44": 51.0, "C15": -30.2}}, "structure": {"cell": {"a": 5.056, "c": 5.174}, "sites": [["La", "1a", 0, 0, 0], ["Al", "1d", "1/3", "2/3", 0.5], ["Mo", "1f", "2/3", "1/3", 0.5], ["O", "6l", 0.0021, 0.3815, 0.7061]], "relaxed_in": "r²SCAN", "starting_structure": "a calculated one from the Alexandria database"}, "ground_state": {"method": "r²SCAN", "program": "dft", "energy_above_hull_meV_per_atom": 69, "magnetic_order": "none"}, "notes_on_the_results": {"notes": ["The longitudinal e is largest in size along the lattice's [1 −1 0], at +0.06 C/m². Of that, +0.23 comes from the electrons with the atoms held, and −0.17 from the atoms' shifts, to which the vibration at 382 cm⁻¹ (65% O and 26% Mo, by kinetic energy) gives −0.30.", "A plate's most nearly longitudinal thickness vibration has a coupling k² of under 0.1%, however the plate is cut. A shear thickness vibration's k² is up to 1.8%, with the normal along (x, y, z) = (−0.71, 0.00, 0.71).", "In a film that its substrate holds in the plane, the transverse coefficient e₃₁,f, which is the charge on its faces for a stretch in the plane, is up to 1.16 C/m² in size, with the film's normal along (x, y, z) = (0.62, 0.62, 0.48). The harvesting figure e₃₁,f²/ε is up to 5.1 GPa, with the normal along the lattice's [1 −1 0], where the film's relative permittivity is 27.8.", "In size, the largest longitudinal d is 5.3 pC/N, along the lattice's [1 −1 0]. The largest voltage coefficient g of a plate with electrodes on its faces, which is d over the free crystal's permittivity, both along its normal, is 19.2 mV m/N, along the lattice's [1 −1 0]. The largest shear coefficient of any cut is 28.1 pC/N in size, with the field along (x, y, z) = (0.98, 0.00, 0.19), and the shear in the plane normal to the field. The crystal isn't polar, so an equal pressure on all sides gives no polarisation.", "The electrons' and the atoms' parts largely cancel, so e and the figures that follow from it are rough."]}, "run_times": {"this_property": ["r²SCAN DFPT Γ-point phonons, permittivity and Born charges with their ground state (9 atoms, 150 k-points, 600-point k-mesh for the field's response in a reduced basis): 1.8 min on 16 vCPUs (AMD EPYC).", "r²SCAN single point with Berry-phase polarisation, 5 runs (9 atoms, 5×5×5 k-mesh): 16 to 30 s each on 4 vCPUs, summing to 2.1 min.", "Together these used 36 vCPU-minutes."]}}